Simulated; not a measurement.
{"fragment": "Sc(CH3C(CH2)CH3)I2", "formula": "ScC4H8I2", "face": "Al₃Sc(111)", "about": "Part of a network of reactions for the thermal atomic layer deposition of Al3Sc on itself. The slab was cut from the crystal at rev-vdW-DF2's lattice (a = 4.094 Å), and is 7.3 Å thick, with its lowest 50% of atoms held and Al and Sc outermost. In rev-vdW-DF2 it had the lowest surface energy of 9 endings of 5 low-index faces that aren't polar, each in its smallest cell, at chemical potentials midway between those of the film's equilibria with its two neighbouring solids. In rev-vdW-DF2's tests of this slab with Cl, CO and an adatom, a finer k-mesh than the energies' moved an energy of adsorption by up to 0.03 eV (2.3%), a wider cell (where the site was the same) by 0.04 eV (2.8%), and more held layers by 0.11 eV (7.6%), where the percentages are of those energies' mean size.", "method": "Plane-wave PAW DFT. rev-vdW-DF2 made the structures and vibrations, from starts that learned potentials proposed, and r²SCAN+rVV10, optB88-vdW and RPBE are single points on those structures. optB88-vdW is close kin to rev-vdW-DF2, so their agreement shows little, and RPBE has no dispersion, so it binds large fragments too weakly. A star marks what is adsorbed. Each fragment is alone in its cell on a clean face, where a film that grows is crowded and rough. Energies are electronic, with no zero-point energy unless they say so. The slab is Al48Sc16, with its lowest 32 atoms held, in a cell of 1.16 nm² by 27.5 Å, with a dipole correction. Its k-mesh is 2×2 shifted for structures and 3×3 shifted for energies, which are extrapolated from a Gaussian smearing of 0.2 eV. Each energy had a search for lower electronic states. rev-vdW-DF2's also tested for a magnet, and the other methods have spin only where it found one. Free molecules and solids were relaxed in rev-vdW-DF2 too, in cells and meshes of their own, and each method has one cutoff for them and the slab. Atoms count as bonded within 1.22 times the sum of their covalent radii plus 0.1 Å, and hollows of different stacking aren't told apart. Wavenumbers are with the slab held still, so by the reduced mass the stretch of a bond to one of its atoms is too low, by up to about half where that atom is much the lighter.", "search": "The learned potential PET-MAD relaxed 112 starts, which were made by docking it at random sites. It then tried 96 changes to the lowest. Another learned potential relaxed 144 more starts. DFT relaxed 5 of the proposed structures.", "known_errors": ["Against 9 binding energies of H, O and small molecules on Ru, Rh and Ir, derived from measurements, the mean absolute error was 0.33 eV (29% of the mean size) in rev-vdW-DF2, 0.49 (43%) in r²SCAN+rVV10, 0.33 (29%) in optB88-vdW and 0.29 (25%) in RPBE. In rev-vdW-DF2, all of them were too strong. RPBE's error is mostly that of NH₃ and two alkanes, which it binds too weakly or not at all. In rev-vdW-DF2, 7 differences between them of over 0.2 eV (0.61 on average) were 25% off, and 100% had the right sign. So rev-vdW-DF2 missed our pass mark (0.2 eV and 25%, with differences under 50% off and 85% right in sign). Trends between faces are barely tested. No measured case had a halogen, a precursor or a large ligand, or was on Mo or a compound.", "In all 26 whole reactions that were checked against tabulated enthalpies (of metal halides, carbonyls and RuO₄), all four methods put the way from the gaseous precursor to the film too far uphill, by a mean 1.6 to 1.9 eV a molecule (47% to 57% of the mean size). Their spread doesn't show this error, and how it's shared among the steps is unknown.", "A random 75 early fragments were searched again, about three times as hard and from another seed. In rev-vdW-DF2 that found a state over 0.1 eV lower (3% of a mean formation energy) in 6 of them, by at most 0.8 eV. The larger ones among them had had about 50 to 65 starts on PET-MAD, where later ones have 112."], "formation_energy_eV": {"reaction": "Sc(solid) + 4 CH4(g) + 2 HI(g) → Sc(CH3C(CH2)CH3)I2* + 5 H2(g)", "rev-vdW-DF2": -2.81, "r²SCAN+rVV10": -2.83, "optB88-vdW": -3.07, "RPBE": -0.82, "range": "2.25 eV, 94% of their mean size (0.26 eV without RPBE)", "signs": "agree"}, "in_rev-vdW-DF2": {"bonded": "Sc to 3 Al; I to 1 Sc (×2)", "bonds_to_the_slab_Å": {"Sc1–Al(s)": [2.8, 2.93, 2.94], "I14–Sc(s)": [3.01], "I15–Sc(s)": [3.01]}, "own_bonds_Å": {"Sc1–C2": 2.46, "C2–C5": 1.36, "C5–C6": 1.49, "C5–C10": 1.5, "Sc1–I14": 2.84, "Sc1–I15": 2.84}, "bader_charge_e": 0.04, "bader_charges_e": {"Sc1": 1.44, "C2": -0.24, "C5": -0.02, "C6": -0.03, "C10": 0.01, "I14": -0.65, "I15": -0.65}, "work_function_eV": {"clean": 4.43, "with_it": 3.82}, "d_band_centre_of_the_bonded_atoms_when_clean_eV": 1.95, "largest_move_of_a_slab_atom_Å": 0.26, "wavenumbers_cm-1": "21 28 42 56 62 70 73 75 81 95 122 155 180 204 210 241 266 391 425 434 710 806 838 929 942 973 1033 1052 1269 1324 1352 1360 1393 1418 1427 1455 1582 2785 2905 2935 2957 2987 2992 3036 3077", "poses_and_their_eV_above_it_on_the_structures_mesh": [["Sc to 3 Al; I to 1 Sc (×2)", 0.0], ["Sc to 3 Al; I to 1 Sc (×2)", 0.04], ["Sc to 3 Al; I to 1 Sc (×2)", 0.11], ["Sc to 3 Al; I to 1 Sc (×2)", 0.14]], "structure_Å": "Sc1 0.00 0.00 2.16; C2 1.43 0.68 4.05; H3 2.05 -0.22 3.96; H4 0.53 0.61 4.67; C5 1.91 1.89 3.65; C6 3.26 2.02 3.02; H7 3.68 1.06 2.69; H8 3.24 2.75 2.18; H9 3.97 2.47 3.74; C10 1.18 3.17 3.89; H11 1.02 3.71 2.94; H12 1.79 3.83 4.53; H13 0.20 3.01 4.37; I14 -2.37 1.34 2.96; I15 -0.13 -2.72 2.94; Al(s) 0.29 1.86 -0.09; Al(s) 1.76 -0.68 -0.09; Al(s) -1.19 -0.67 -0.28; Sc(s) -2.60 1.79 0.00; Sc(s) 0.24 -3.15 -0.01"}, "run_times": ["a search for a fragment's poses with the learned potential PET-MAD (79 atoms): 1,219 s on 16 vCPUs (Intel Xeon).", "relaxations with a learned potential, and not DFT (79 atoms): 29 s on one shared H100.", "rev-vdW-DF2 relaxation of a slab, 6 runs (64 to 79 atoms): 17 to 421 s each on 16 vCPUs (AMD EPYC, Intel Xeon).", "rev-vdW-DF2 single point on a slab, with a search for lower electronic states, 3 runs (64 to 79 atoms): 16 to 384 s each on 16 vCPUs (AMD EPYC, Intel Xeon).", "r²SCAN+rVV10 single point on a slab, with a search for lower electronic states, 2 runs (64 to 79 atoms): 87 to 141 s each on 16 vCPUs (AMD EPYC, Intel Xeon).", "optB88-vdW single point on a slab, with a search for lower electronic states, 2 runs (64 to 79 atoms): 23 to 63 s each on 16 vCPUs (AMD EPYC, Intel Xeon).", "RPBE single point on a slab, with a search for lower electronic states, 2 runs (64 to 79 atoms): 19 to 23 s each on 16 vCPUs (AMD EPYC).", "rev-vdW-DF2 force constants of an adsorbate by finite differences in the DFT code, 3 runs (79 atoms): 361 to 589 s each on 16 vCPUs (AMD EPYC, Intel Xeon)."]}